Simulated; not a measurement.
{"formula": "CaGe4O9", "space_group": "C2", "property": "Bader charges", "method": {"name": "r²SCAN, with Bader's analysis of the density", "program": "our DFT code", "known_error": "In our tests on over 100 crystals, our DFT code's and VASP's mean charges of an element differed by 0.01 e in the median, and by about 0.3 e at most, in perchlorates, where our DFT code's match a calculation with all the electrons."}, "notes": ["Sites are numbered by element in the order of the structure's list, and are given only where an element's atoms differ by 0.05 e or more.", "A Bader charge is not an oxidation state: in a salt it's usually smaller, and in an alloy it also counts how the atoms share the space.", "Our own script averages the atoms' charges, and gives any maximum of the density on a bond between two like atoms of a non-metal or metalloid to those atoms.", "The remaining notes are on the crystal's structure and ground state.", "The gap in r²SCAN is typically 20 to 30% too narrow, by our tests."], "values": {"mean_charges_e": {"Ca": 1.7, "Ge": 2.53, "O": -1.31}, "charges_of_unlike_sites_e": {"Ge1": 2.59, "Ge2": 2.5, "Ge3": 2.51}, "mean_basin_volumes_Å3": {"Ca": 13.3, "Ge": 7.0, "O": 14.2}}, "structure": {"cell": {"a": 7.208, "b": 11.119, "c": 4.715, "beta": 116.13}, "sites": [["Ca", "2a", 0, 0, 0], ["Ge", "2a", 0, 0.6865, 0], ["Ge", "2b", 0, 0.5105, 0.5], ["Ge", "4c", 0.2249, 0.286, 0.3173], ["O", "2a", 0, 0.2295, 0], ["O", "4c", 0.1051, 0.8168, 0.8467], ["O", "4c", 0.1441, 0.5718, 0.8755], ["O", "4c", 0.2017, 0.4211, 0.4918], ["O", "4c", 0.2218, 0.6731, 0.4023]], "relaxed_in": "r²SCAN", "starting_structure": "a calculated one from the Open Quantum Materials Database"}, "ground_state": {"method": "r²SCAN", "program": "our DFT code", "energy_above_hull_meV_per_atom": 27, "magnetic_order": "none"}, "run_times": {"this_property": ["Our DFT code, r²SCAN single point with Bader charges (14 atoms, 240 k-points): 37 s on 4 vCPUs (AMD EPYC)."]}}